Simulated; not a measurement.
{"formula": "CdSnSbAs", "space_group": "I2_12_12_1", "property": "relaxed structure and formation energy", "method": {"name": "r²SCAN+rVV10", "program": "dft", "known_error": "On compounds with a large volume per atom in our tests, it missed measured formation enthalpies by 0.06 eV per atom and volumes by 1.7% on average. Its competing phases and elements may have used one too. Put on one zero, their energies agreed within 0.13 meV per atom in nine of ten, but about one magnetic run in fifty ended in another state."}, "notes": ["A learned potential took the relaxation's first steps, and DFT finished it. No distortion of lower symmetry was looked for, except any that an order of spins or orbitals brings, so the crystal may be unstable against one.", "The values with spin–orbit coupling rest on a further run, with no atom moved. All the others leave it out.", "The hull is built from a list of measured and predicted phases of these elements, in the same method. Most of those were relaxed by a learned potential and then loosely by DFT, which in a few left the potential's cell as it was.", "Our list of phases has no other structure of this formula, so none was compared."], "caution": "Some of these results are doubtful; see the notes after them.", "values": {"formation_energy_eV_per_atom": -0.096, "energy_above_hull_meV_per_atom": 21, "cohesive_energy_eV_per_atom": 2.76, "band_gap_eV": 0.0, "states_at_fermi_level_per_eV_per_atom": 0.002, "unenhanced_sommerfeld_coefficient_mJ_per_K2_per_mol_of_atoms": 0.005, "density_g_per_cm3": 5.71, "volume_Å3_per_atom": 31.09, "magnetic_order": "none", "formation_energy_with_spin_orbit_eV_per_atom": -0.096, "band_gap_with_spin_orbit_eV": 0.0, "states_at_fermi_level_with_spin_orbit_per_eV_per_atom": 0.002, "dimensions_of_bonding": 3, "is_polar": false, "nearest_neighbours_Å": {"Sn–As": 2.65, "Cd–As": 2.67, "Cd–Sb": 2.79}, "neighbours": {"Cd": "2 As at 2.67 Å and 2 Sb at 2.79 Å", "Sn": "2 As at 2.65 Å and 2 Sb at 2.80 Å", "Sb": "2 Cd at 2.79 Å and 2 Sn at 2.80 Å", "As": "2 Sn at 2.65 Å and 2 Cd at 2.67 Å [AsSn₂Cd₂ tetrahedron, angles 104 to 114°]"}, "lowest_mixture_of_other_formulas": [{"formula": "CdSnAs2", "space_group": "I-42d", "share_of_atoms": 0.5, "formation_energy_eV_per_atom": -0.181, "structure_is_from": "the Materials Project"}, {"formula": "CdSnSb2", "space_group": "I-42d", "share_of_atoms": 0.5, "formation_energy_eV_per_atom": -0.053, "structure_is_from": "the Materials Project"}], "energy_above_that_mixture_meV_per_atom": 21}, "structure": {"cell": {"a": 6.282, "b": 6.355, "c": 12.459}, "sites": [["Cd", "4c", 0, 0.25, 0.1119], ["Sn", "4c", 0, 0.25, 0.619], ["Sb", "4a", 0.758, 0, 0.25], ["As", "4b", 0.25, 0.9909, 0]], "relaxed_in": "r²SCAN+rVV10", "before_relaxation": {"source": "a calculated one from the Open Quantum Materials Database", "space_group": "I2_12_12_1", "cell": {"a": 6.387, "b": 6.42, "c": 12.565}, "sites": [["Cd", "4c", 0, 0.25, 0.1125], ["Sn", "4c", 0, 0.25, 0.6189], ["Sb", "4a", 0.759, 0, 0.25], ["As", "4b", 0.25, 0.9932, 0]]}}, "notes_on_the_results": {"notes": ["The states at the Fermi level are averaged over about 0.1 eV. The mesh of k-points doesn't resolve so few, so they and the Sommerfeld coefficient are only rough.", "The formation energy is relative to hcp Cd, grey Sn, rhombohedral Sb and grey As.", "No moments survive from a start with parallel spins.", "Any gap is under 0.05 eV, as the valence and conduction bands touch or nearly do. They are at most 0.01 eV apart.", "With spin–orbit coupling any gap is at most 0.01 eV.", "Its bands, in r²SCAN+rVV10, touch or overlap only slightly, and that functional can close a real gap."]}, "run_times": {"relaxation_and_ground_state": ["The learned potential PET-MAD, first guess at the structure, which DFT may not use (8 atoms): 11 s on 4 vCPUs (AMD EPYC).", "r²SCAN+rVV10 single point, 3 runs (8 atoms): from 13 s (36 k-points, spin-polarised) to 19 s (128 k-points, spin-polarised, light settings) on 4 vCPUs, summing to 46 s.", "r²SCAN+rVV10 single point (8 atoms, 360 k-points): 10 s on 16 vCPUs (AMD EPYC).", "r²SCAN+rVV10 relaxation (8 atoms, 147 k-points, 6 steps): 14 s on 16 vCPUs (AMD EPYC).", "r²SCAN+rVV10 single point with band energies, 2 runs (8 atoms, 200 k-points): 15 s (bands at 169 k-points) and 34 s (bands at 520 k-points) on 16 vCPUs (AMD EPYC).", "r²SCAN+rVV10 single point with band energies, 2 runs (8 atoms, 200 k-points): 16 s (bands at 14 k-points) and 17 s (bands at 10 k-points) on 4 vCPUs (AMD EPYC).", "r²SCAN+rVV10 single point with density of states (8 atoms, 75 k-points, 600-point k-mesh for the density of states): 20 s on 16 vCPUs (AMD EPYC).", "r²SCAN+rVV10+SOC single point with density of states (8 atoms, 75 k-points, 600-point k-mesh for the density of states): 91 s on 16 vCPUs (AMD EPYC).", "r²SCAN+rVV10+SOC single point with band energies (8 atoms, 75 k-points, bands at 11 k-points): 15 s on 16 vCPUs (AMD EPYC).", "Together these used 59 vCPU-minutes."]}}